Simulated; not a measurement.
{"material": "amorphous Hf₅₃Ti₂₅Si₂₂ oxide", "family": "amorphous high-κ oxides", "design": {"base": "Hf", "second": "Si", "second_percent": 22, "third": "Ti", "third_percent": 25, "fourth": null, "fourth_percent": 0, "nitrogen": 0}, "nominal_atomic_percent": {"Hf": 17.67, "O": 66.67, "Si": 7.33, "Ti": 8.33}, "method": "One cell of this glass, which learned potentials quenched from the melt and DFT then relaxed. One cell's values scatter about the glass's. Springs kept the hot anions from pairing. So fast a quench leaves more disorder than a real glass has, and the composition may really crystallise or unmix. VASP then calculated the cells in r²SCAN+rVV10 at one k-point, without spin. A cell counts as relaxed if no force is over 0.15 eV/Å. A learned potential proposes how the ions follow a strain or a field, and directions in which it slides are pinned. That can leave one cell's modulus a fifth too high. The moduli are Voigt's averages, an upper bound. Neighbours are counted within 1.32 times the cation's usual distance to its three nearest anions, and their means are over the cations. The mean bond length averages each kind of bond's median. The formation energy is from the elements' crystals and molecules, whose runs had their own cutoff and k-meshes, with no correction. The electrons' responses are plain r²SCAN's. The spectrum is of independent electrons on a finer mesh, with the empty bands raised by HSE06's shift. Tauc's line is fitted where α is 30,000 to 200,000 per cm, and no gap is given where it ends well below the cells' lowest transitions. The index is at 633 nm, from ε∞ in a finite field, with that spectrum's dispersion.", "check_against_measurements": {"summary": "Against measurements on dense films and bulk glasses of oxides and oxynitrides, this method's mean error, and its root-mean-square error in a change, were: density 1% low and 5% (45 cases); Young's modulus 18% low and 21% (29 cases); index 1% high and 3% (34 cases); dielectric constant κ 3% low and 37% (76 cases); Tauc gap 13% low and 23% (31 cases, and 1 with no value). Over amorphous materials of all sorts, they were 1% high and 2% for 50 bond lengths, and 1% high and 13% for 53 coordination numbers. No formation energy or thermal conductivity was compared.", "properties": {"density": {"bar": "met", "least_change_taken_as_resolved": "12%"}, "Young's modulus": {"bar": "missed, with an error in a change of 21% (23% among films), against a bar of 11% and 64% for predicting no change", "least_change_taken_as_resolved": "26%"}, "refractive index": {"bar": "missed, with an error in a change of 4.1% among films, against a bar of 3.5% and 19% for predicting no change", "least_change_taken_as_resolved": "7%"}, "dielectric constant κ": {"bar": "missed, with an error in a change of 37% (45% among films), against a bar of 15% and 90% for predicting no change", "least_change_taken_as_resolved": "57%"}, "Tauc gap": {"bar": "missed, with an error in a change of 23%, against a bar of 9% and 39% for predicting no change", "least_change_taken_as_resolved": "26%"}, "mean bond length": {"bar": "missed, with an error in a change of 2.7% among films, against a bar of 2% and 22% for predicting no change", "least_change_taken_as_resolved": "4%"}, "mean coordination number": {"bar": "missed, with an error in a change of 13% (15% among films), against a bar of 10% and 69% for predicting no change", "least_change_taken_as_resolved": "17%"}}}, "atoms_in_the_cell": {"Hf": 17, "O": 66, "Si": 8, "Ti": 8}, "density_g_per_cm3": 6.602, "youngs_modulus_gpa": 148.786, "mean_coordination": 5.727, "mean_bond_length_angstrom": 1.997, "formation_energy_ev_per_atom": -3.421, "static_dielectric_constant": 17.56, "refractive_index": 2.045, "tauc_gap_ev": 4.121, "bulk_modulus_gpa": 111.953, "shear_modulus_gpa": 58.188, "electronic_dielectric_constant": 4.041, "hse06_gap_between_levels_at_gamma_ev": 4.354, "failures": [], "structure_from_the_learned_potential": {"cubic_cell_side_angstrom": 10.592, "positions_angstrom": {"Hf": [[8.524, 7.933, 1.536], [4.254, 0.15, 7.682], [4.195, 7.32, 7.933], [0.99, 6.807, 5.779], [7.041, 8.567, 9.26], [10.048, 1.375, 6.817], [2.896, 9.393, 0.234], [2.384, 1.532, 4.816], [7.016, 3.17, 0.693], [8.399, 0.671, 3.366], [0.997, 2.759, 9.743], [9.035, 8.883, 5.86], [5.285, 3.32, 3.511], [3.963, 1.866, 0.551], [7.558, 6.361, 6.735], [1.012, 8.809, 3.113], [7.252, 3.026, 6.059]], "O": [[2.828, 6.219, 6.643], [7.272, 8.281, 5.025], [5.034, 9.814, 5.429], [2.88, 0.728, 6.467], [3.498, 0.381, 9.584], [8.016, 6.616, 2.879], [8.031, 8.335, 7.521], [1.935, 1.773, 1.026], [2.706, 3.345, 5.73], [6.928, 7.053, 0.346], [0.893, 1.834, 8.047], [0.255, 8.629, 4.971], [9.381, 6.799, 5.901], [4.254, 10.514, 1.482], [4.322, 8.13, 10.165], [5.696, 1.558, 7.656], [9.178, 9.377, 2.793], [8.861, 0.197, 5.273], [8.931, 6.178, 8.469], [7.859, 1.399, 1.427], [1.193, 4.285, 0.82], [5.327, 9.099, 8.044], [7.4, 5.08, 4.987], [10.516, 7.238, 2.018], [2.162, 7.408, 4.169], [6.772, 4.348, 2.512], [8.333, 4.638, 0.255], [4.84, 8.113, 3.696], [2.566, 10.194, 3.75], [3.634, 3.463, 1.969], [10.331, 1.47, 0.009], [4.295, 1.493, 3.948], [0.665, 5.038, 5.107], [5.555, 2.168, 1.831], [2.144, 5.48, 2.61], [7.174, 2.243, 4.17], [4.564, 4.399, 7.712], [2.711, 8.876, 7.502], [0.57, 6.459, 10.057], [1.317, 9.331, 9.598], [4.269, 5.185, 4.15], [0.012, 9.987, 7.235], [7.441, 4.491, 7.499], [6.068, 6.738, 8.603], [9.319, 3.191, 5.855], [7.45, 10.505, 9.1], [0.458, 1.691, 5.134], [0.422, 7.636, 7.838], [5.393, 7.088, 6.17], [5.428, 4.357, 10.323], [4.585, 6.275, 1.687], [2.376, 7.835, 1.586], [1.095, 10.055, 1.46], [5.838, 1.482, 10.22], [6.395, 10.46, 3.04], [10.218, 1.275, 2.674], [7.154, 9.343, 0.752], [3.167, 3.163, 9.657], [9.298, 4.26, 3.282], [3.595, 5.895, 9.488], [9.171, 8.167, 10.057], [5.333, 3.444, 5.528], [10.311, 3.985, 8.916], [1.48, 3.048, 3.36], [8.083, 1.621, 7.351], [7.705, 2.698, 9.423]], "Si": [[5.667, 8.325, 5.115], [4.167, 4.385, 9.245], [0.482, 0.975, 1.345], [10.043, 7.148, 9.134], [6.998, 1.381, 8.675], [1.179, 9.142, 8.026], [2.089, 3.905, 2.148], [7.923, 5.13, 3.43]], "Ti": [[8.621, 4.388, 9.1], [5.273, 6.463, 0.065], [4.488, 10.301, 3.613], [6.378, 0.285, 1.203], [1.215, 6.345, 1.144], [3.666, 6.622, 3.208], [10.504, 3.574, 4.47], [3.836, 4.593, 6.019]]}}, "structure_relaxed_by_dft": {"cubic_cell_side_angstrom": 10.572, "positions_angstrom": {"Hf": [[8.531, 7.899, 1.556], [4.263, 0.129, 7.61], [4.18, 7.285, 7.904], [0.976, 6.779, 5.77], [7.012, 8.515, 9.28], [10.031, 1.374, 6.811], [2.906, 9.379, 0.223], [2.372, 1.469, 4.765], [6.997, 3.23, 0.693], [8.347, 0.649, 3.345], [1.0, 2.757, 9.716], [9.024, 8.876, 5.852], [5.277, 3.284, 3.511], [3.945, 1.863, 0.575], [7.522, 6.353, 6.729], [1.027, 8.81, 3.121], [7.198, 2.947, 6.104]], "O": [[2.8, 6.183, 6.641], [7.26, 8.252, 5.032], [5.053, 9.833, 5.42], [2.835, 0.68, 6.435], [3.55, 0.362, 9.535], [8.01, 6.592, 2.896], [8.013, 8.391, 7.543], [1.917, 1.75, 1.013], [2.704, 3.302, 5.697], [6.945, 7.001, 0.317], [0.912, 1.835, 8.022], [0.27, 8.618, 4.973], [9.355, 6.796, 5.912], [4.25, 10.5, 1.44], [4.358, 8.121, 10.145], [5.693, 1.583, 7.606], [9.166, 9.341, 2.827], [8.832, 0.208, 5.249], [8.895, 6.205, 8.466], [7.861, 1.406, 1.358], [1.199, 4.276, 0.81], [5.321, 9.064, 8.018], [7.368, 5.064, 5.003], [10.524, 7.227, 2.016], [2.16, 7.383, 4.173], [6.757, 4.333, 2.522], [8.361, 4.661, 0.267], [4.824, 8.132, 3.691], [2.566, 10.172, 3.695], [3.629, 3.45, 1.975], [10.298, 1.46, 10.547], [4.289, 1.482, 3.936], [0.655, 4.994, 5.125], [5.568, 2.141, 1.815], [2.149, 5.477, 2.603], [7.147, 2.227, 4.18], [4.56, 4.415, 7.7], [2.726, 8.844, 7.46], [0.581, 6.455, 10.025], [1.338, 9.329, 9.554], [4.254, 5.168, 4.144], [0.012, 9.973, 7.21], [7.432, 4.468, 7.485], [6.065, 6.723, 8.571], [9.261, 3.139, 5.877], [7.209, 10.548, 9.392], [0.45, 1.677, 5.121], [0.427, 7.634, 7.816], [5.36, 7.078, 6.148], [5.428, 4.396, 10.303], [4.603, 6.261, 1.708], [2.405, 7.823, 1.597], [1.074, 10.008, 1.428], [5.788, 1.678, 10.158], [6.379, 10.459, 2.949], [10.174, 1.255, 2.65], [7.131, 9.24, 0.847], [3.161, 3.167, 9.651], [9.269, 4.224, 3.294], [3.578, 5.897, 9.483], [9.166, 8.184, 10.052], [5.319, 3.432, 5.525], [10.32, 4.013, 8.878], [1.461, 3.032, 3.348], [8.065, 1.488, 7.414], [7.727, 2.722, 9.411]], "Si": [[5.654, 8.327, 5.114], [4.156, 4.387, 9.233], [0.46, 0.951, 1.318], [10.029, 7.166, 9.117], [6.942, 1.427, 8.709], [1.194, 9.139, 7.981], [2.08, 3.902, 2.149], [7.902, 5.107, 3.456]], "Ti": [[8.626, 4.408, 9.081], [5.264, 6.452, 0.086], [4.562, 10.285, 3.522], [6.445, 0.318, 0.98], [1.236, 6.349, 1.131], [3.654, 6.611, 3.221], [10.465, 3.532, 4.484], [3.811, 4.563, 6.001]]}}, "run_times": ["melt and quench on the learned potential PET-MAD-S 1.6 (with VASP's single points, to correct its pressure), 6 runs (99 to 102 atoms): 3,866 to 8,103 s each on 4 vCPUs (AMD EPYC, Intel Xeon).", "r²SCAN+rVV10 relaxation in VASP, 6 runs (99 to 102 atoms): 659 to 2,078 s each on 16 vCPUs (AMD EPYC, Intel Xeon).", "r²SCAN response to a field in VASP, 4 runs (99 to 102 atoms): 971 to 6,030 s each on 16 vCPUs (AMD EPYC, Intel Xeon).", "r²SCAN+rVV10 force constants in VASP, 4 runs (99 to 102 atoms): 666 to 1,015 s each on 16 vCPUs (AMD EPYC, Intel Xeon).", "r²SCAN+rVV10 elastic constants in VASP, 6 runs (99 to 102 atoms): 1,135 to 6,159 s each on 16 vCPUs (AMD EPYC, Intel Xeon).", "HSE06 levels in VASP, 4 runs (99 to 102 atoms): 161 to 210 s each on 16 vCPUs (AMD EPYC, Intel Xeon).", "r²SCAN optical spectrum in VASP, 4 runs (99 to 102 atoms): 485 to 842 s each on 16 vCPUs (AMD EPYC, Intel Xeon)."]}